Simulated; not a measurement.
{"formula": "Ti3MnIr4", "space_group": "P4/mmm", "property": "electric field gradients and quadrupole couplings", "method": {"name": "r²SCAN", "program": "dft", "known_error": "These runs use the DFT code's usual PAW data, as the ground state did."}, "notes": ["The gradients are for atoms at rest. Vzz is the tensor's principal value of largest size. A coupling is the size of eQVzz/h, for the isotope's tabulated quadrupole moment Q (Stone, IAEA, INDC(NDS)-0833, 2021). A site's number counts its element's sites in the structure's order.", "Spin–orbit coupling is left out, which can move the gradients at and beside Ir. In our tests it moved some heavy elements' by next to nothing, and Bi's in Bi₂Se₃ by over half.", "The gradients are those of the magnetic state, whose order, uneven filling of the orbitals or slight distortion can give a site a gradient or an asymmetry that the structure's symmetry forbids. Where it makes a site's atoms differ, the largest is given. An NQR line leaves out the hyperfine field of that order, which would split it.", "The remaining notes are on the crystal's structure and ground state.", "r²SCAN can give a metal moments that are too large, or that the real one lacks, and can choose the wrong order."], "caution": "Some of these results are doubtful; see the notes after them.", "values": {"sites": {"Ti1": {"Vzz_1e21_V_per_m2": -0.37, "asymmetry": 0.0, "isotope": "49Ti", "quadrupole_coupling_size_MHz": 2.23, "highest_NQR_line_MHz": 0.479}, "Ti2": {"Vzz_1e21_V_per_m2": -1.13, "asymmetry": 0.0, "isotope": "49Ti", "quadrupole_coupling_size_MHz": 6.75, "highest_NQR_line_MHz": 1.45}, "Ti3": {"Vzz_1e21_V_per_m2": 1.14, "asymmetry": 0.0, "isotope": "49Ti", "quadrupole_coupling_size_MHz": 6.83, "highest_NQR_line_MHz": 1.46}, "Mn": {"Vzz_1e21_V_per_m2": 0.54, "asymmetry": 0.0, "isotope": "55Mn", "quadrupole_coupling_size_MHz": 4.27, "highest_NQR_line_MHz": 1.28}, "Ir": {"Vzz_1e21_V_per_m2": -8.64, "asymmetry": 0.94, "Vzz_axis": "along c (towards a neighbouring Ir)", "isotope": "191Ir", "quadrupole_coupling_size_MHz": 170, "highest_NQR_line_MHz": 96.9}}}, "structure": {"cell": {"a": 4.44, "c": 5.987}, "sites": [["Ti", "1a", 0, 0, 0], ["Ti", "1b", 0, 0, 0.5], ["Ti", "1c", 0.5, 0.5, 0], ["Mn", "1d", 0.5, 0.5, 0.5], ["Ir", "4i", 0, 0.5, 0.2469]], "relaxed_in": "r²SCAN", "starting_structure": "a calculated one from the Alexandria database"}, "ground_state": {"method": "r²SCAN", "program": "dft", "energy_above_hull_meV_per_atom": 49, "magnetic_order": "ferromagnetic"}, "notes_on_the_results": {"notes": ["By Löwdin's projections in the DFT code, Ir's d orbitals hold 8.04 electrons, and dxy + dx²−y² − (dxz + dyz)/2 − dz² is +0.02, with z along the axis of Vzz. These counts move charge from anions to cations, so they compare only between sites with like neighbours, and to about 0.03 electron. A positive imbalance makes Vzz more positive, but uneven p orbitals, which aren't counted, often outweigh it.", "The gradient at Ir is less sure than the known error says.", "At Ti1, Ti2, Ti3 and Mn, a coarser mesh of k-points may change the gradient by up to a quarter, or by 0.04 × 10²¹ V/m² where it is small.", "Where the asymmetry is near 1, Vzz's sign and axis say little.", "The remaining notes are on the crystal's structure and ground state.", "The crystal's relaxation moved far from the starting structure.", "The crystal's relaxation began in space group Pmma with 16 atoms in the primitive cell, and ended within 0.03 Å of the higher symmetry of space group P4/mmm."]}, "run_times": {"this_property": ["r²SCAN single point with electric field gradients (16 atoms, 800 k-points, spin-polarised): 85 s on 16 vCPUs (Intel Xeon).", "r²SCAN single point with electric field gradients on a coarser k-mesh as a check (16 atoms, 378 k-points, spin-polarised): 3.5 min on 16 vCPUs (Intel Xeon).", "r²SCAN single point (16 atoms, 384 k-points, spin-polarised): 1.9 min on 16 vCPUs (Intel Xeon).", "Together these used 1.8 vCPU-hours."]}}